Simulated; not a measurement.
{"formula": "K3Hg11", "space_group": "Immm", "property": "electric field gradients and quadrupole couplings", "method": {"name": "r²SCAN", "program": "dft", "known_error": "These runs use's own PAW data, which differ from the ground state's."}, "notes": ["The gradients are for atoms at rest. Vzz is the tensor's principal value of largest size. A coupling is the size of eQVzz/h, for the isotope's tabulated quadrupole moment Q (Stone, IAEA, INDC(NDS)-0833, 2021). A site's number counts its element's sites in the structure's order.", "Spin–orbit coupling is left out, which can move the gradients at and beside Hg. In our tests it moved some heavy elements' by next to nothing, and Bi's in Bi₂Se₃ by over half."], "caution": "Some of these results are doubtful; see the notes after them.", "structure": {"cell": {"a": 5.199, "b": 10.525, "c": 15.074}, "sites": [["K", "2a", 0, 0, 0], ["K", "4i", 0, 0, 0.3018], ["Hg", "2d", 0.5, 0, 0.5], ["Hg", "4h", 0, 0.1954, 0.5], ["Hg", "8l", 0, 0.2886, 0.1384], ["Hg", "8l", 0, 0.3593, 0.3344]], "relaxed_in": "r²SCAN", "starting_structure": "a measured one from the Crystallography Open Database"}, "values": {"sites": {"K1": {"Vzz_1e21_V_per_m2": 0.2, "asymmetry": 0.23, "isotope": "39K", "quadrupole_coupling_size_MHz": 0.299, "highest_NQR_line_MHz": 0.151}, "K2": {"Vzz_1e21_V_per_m2": 0.51, "asymmetry": 0.95, "isotope": "39K", "quadrupole_coupling_size_MHz": 0.742, "highest_NQR_line_MHz": 0.423}, "Hg1": {"Vzz_1e21_V_per_m2": 5.32, "asymmetry": 0.05, "Vzz_axis": "along a", "isotope": "201Hg", "quadrupole_coupling_size_MHz": 49.8, "highest_NQR_line_MHz": 24.9}, "Hg2": {"Vzz_1e21_V_per_m2": -7.46, "asymmetry": 0.86, "Vzz_axis": "along c", "isotope": "201Hg", "quadrupole_coupling_size_MHz": 69.8, "highest_NQR_line_MHz": 39.0}, "Hg3": {"Vzz_1e21_V_per_m2": 9.74, "asymmetry": 0.14, "Vzz_axis": "at 44° to its shortest bond (to Hg)", "isotope": "201Hg", "quadrupole_coupling_size_MHz": 91.1, "highest_NQR_line_MHz": 45.7}, "Hg4": {"Vzz_1e21_V_per_m2": -11.2, "asymmetry": 0.04, "Vzz_axis": "at 24° to its shortest bond (to Hg)", "isotope": "201Hg", "quadrupole_coupling_size_MHz": 105, "highest_NQR_line_MHz": 52.4}}}, "ground_state": {"method": "r²SCAN", "program": "dft", "energy_above_hull_meV_per_atom": 9, "magnetic_order": "none"}, "notes_on_the_results": {"notes": ["At Hg1, a coarser mesh of k-points changes the gradient by 14%.", "At Hg2, a coarser mesh of k-points changes the gradient by 10%.", "At K1 and K2, a coarser mesh of k-points may change the gradient by up to a quarter, or by 0.04 × 10²¹ V/m² where it is small.", "We haven't compared a gradient at Hg1, Hg2, Hg3 and Hg4 with measurement, so the known error doesn't cover it.", "Where the asymmetry is near 1, Vzz's sign and axis say little.", "The remaining notes are on the crystal's structure and ground state.", "Its volume ends 8% larger than in the measured structure from which it began, which is beyond the usual error."]}, "run_times": {"this_property": ["r²SCAN single point with electric field gradients (14 atoms, 540 k-points): 2.0 min on 4 vCPUs (Intel Xeon).", "r²SCAN single point with electric field gradients on a coarser k-mesh as a check (14 atoms, 288 k-points): 2.3 min on 4 vCPUs (Intel Xeon).", "Together these used 17 vCPU-minutes."]}}